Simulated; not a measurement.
{"layers_of": "I", "formula": "I", "series": "Only the coverage changes.", "face": "CoSi₂(111)", "about": "Part of a network of reactions for the thermal atomic layer deposition of CoSi2 on itself. The slab was cut from the crystal at rev-vdW-DF2's lattice (a = 5.349 Å), and is 10.7 Å thick, with its lowest 50% of atoms held and Si outermost. In rev-vdW-DF2 it had the lowest surface energy of 18 endings of 9 low-index faces that aren't polar, each in its smallest cell, at chemical potentials midway between those of the film's equilibria with its two neighbouring solids. In rev-vdW-DF2's tests of this slab with Cl, CO and an adatom, a finer k-mesh than the energies' moved an energy of adsorption by up to 0.02 eV (1.6%), a wider cell (where the site was the same) by 0.01 eV (1.2%), and more held layers by 0.09 eV (7.5%), where the percentages are of those energies' mean size.", "method": "Plane-wave PAW DFT in our DFT code. rev-vdW-DF2 made the structures and vibrations, from starts that learned potentials proposed, and r²SCAN+rVV10, optB88-vdW and RPBE are single points on those structures. optB88-vdW is close kin to rev-vdW-DF2, so their agreement shows little. RPBE has no dispersion, so it binds large fragments too weakly, to the slab and to each other. A star marks what is adsorbed. Energies are electronic, with no zero-point energy unless they say so. PET-MAD ran with D3 dispersion. The slab is Co36Si72, with its lowest 54 atoms held, in a cell of 1.12 nm² by 27.5 Å, with a dipole correction. Its k-mesh is 2×2 shifted for structures and 3×3 shifted for energies, which are extrapolated from a Gaussian smearing of 0.2 eV. Each energy had a search for lower electronic states. rev-vdW-DF2's also tested for a magnet, and the other methods have spin only where it found one. Each layer is the lowest that was found with every copy whole and touching the slab, and with no atom of the slab over about 1.8 Å from its site. It has to repeat with the cell, so an order that doesn't fit is missed. Copies may not come within bonding distance, of about 1.25 single bonds, except by metal, Si or B atoms, or as bare P. Nothing here tests a layer against breaking up, or against a compound of the film.", "known_errors": ["Against 9 binding energies of H, O and small molecules on Ru, Rh and Ir, derived from measurements, the mean absolute error was 0.33 eV (29% of the mean size) in rev-vdW-DF2, 0.49 (43%) in r²SCAN+rVV10, 0.33 (29%) in optB88-vdW and 0.29 (25%) in RPBE. In rev-vdW-DF2, all of them were too strong. RPBE's error is mostly that of NH₃ and two alkanes, which it binds too weakly or not at all. In rev-vdW-DF2, 7 differences between them of over 0.2 eV (0.61 on average) were 25% off, and 100% had the right sign. So rev-vdW-DF2 missed our pass mark (0.2 eV and 25%, with differences under 50% off and 85% right in sign). Trends between faces are barely tested. No measured case had a halogen, a precursor or a large ligand, or was on Mo or a compound.", "Against the 7 densest layers seen in vacuum on Ru and Rh, the mean absolute error was 0.10 of a layer (17% of the mean size) in rev-vdW-DF2, 0.14 (23%) in r²SCAN+rVV10, 0.10 (17%) in optB88-vdW and 0.08 (14%) in RPBE. Ours end where one more molecule binds by under 30 kT, partly at assumed temperatures, and Cl's and Br's were 56% and 31% too dense in rev-vdW-DF2, though slow sticking may limit the measured ones. Against 2 measured falls of binding with coverage on Ru, the mean absolute error was 0.18 eV (41% of the mean size) in rev-vdW-DF2, 0.15 (34%) in r²SCAN+rVV10, 0.18 (40%) in optB88-vdW and 0.07 (16%) in RPBE. So rev-vdW-DF2 met our pass mark (20% in the layers, and 0.2 eV and 50% in the falls). No measured case was of a large ligand, or on Mo or a compound.", "For 42 random fragments and faces, a search twice as long from another seed differed by 0.010 eV a copy on average over 216 counts (4% of their mean change with coverage), and 0.24 at worst, where no atom of the slab had moved by over 0.8 Å. Where one had, it was 0.037 eV a copy on average over 69 counts (11% of their mean change with coverage), and 0.23 at worst.", "In 54 random cases with no spin in the narrower cells, VASP's r²SCAN+rVV10 gave the changes in a copy's mean energy with coverage within 0.011 eV of this program's on average (2.4% of their mean size), and 0.05 eV at worst."], "search": "At each count the learned potential PET-MAD began 64 to 80 relaxations, of ordered and random arrangements and of changes to the lowest. Another learned potential also ranked the lowest, with short anneals. DFT relaxed up to 4 of each count, and a lower one may exist.", "reaction": "½ I2(g) → I*", "how_to_read": "A further copy's energy is the mean for those added since the row before. Structures have z from the clean slab's highest atom. Only the last listed copy vibrates, with everything else still, and it needn't be a typical one.", "clean_face_in_rev-vdW-DF2": {"sides_Å": [[11.35, 0.0], [-5.67, 9.83]], "repeats_of_its_smallest_cell": 9, "work_function_eV": 5.15}, "layers": [{"copies": 1, "per_nm²": 0.9, "in_rev-vdW-DF2": {"copies_by_their_bonds": {"I to 1 Co and 1 Si": 1}, "bonds_to_the_slab_Å": {"I–Co": "2.67", "I–Si": "2.74"}, "mean_bader_charge_e": -0.26, "work_function_eV": 5.01, "largest_move_of_a_slab_atom_Å": 0.1, "the_last_copy's_wavenumbers_cm-1": "37 37 111", "structure_Å": "I -2.27 7.41 2.05"}}, {"copies": 2, "per_nm²": 1.8, "mean_of_all_copies_eV": {"rev-vdW-DF2": -1.4, "r²SCAN+rVV10": -1.6, "optB88-vdW": -1.36, "RPBE": -0.96}, "in_rev-vdW-DF2": {"copies_by_their_bonds": {"I to 1 Co and 1 Si": 2}, "bonds_to_the_slab_Å": {"I–Co": "2.67 to 2.68", "I–Si": "2.73 to 2.79"}, "to_the_nearest_other_copy_Å": "5.90", "mean_bader_charge_e": -0.26, "work_function_eV": 4.88, "largest_move_of_a_slab_atom_Å": 0.1, "the_last_copy's_wavenumbers_cm-1": "31 34 112", "structure_Å": "I 11.76 4.13 2.05; I 5.68 1.46 2.05"}}, {"copies": 3, "per_nm²": 2.7, "mean_of_all_copies_eV": {"rev-vdW-DF2": -1.39, "r²SCAN+rVV10": -1.6, "optB88-vdW": -1.35, "RPBE": -0.95}, "in_rev-vdW-DF2": {"copies_by_their_bonds": {"I to 1 Co and 1 Si": 3}, "bonds_to_the_slab_Å": {"I–Co": "2.67", "I–Si": "2.77"}, "to_the_nearest_other_copy_Å": "6.55", "mean_bader_charge_e": -0.26, "work_function_eV": 4.76, "largest_move_of_a_slab_atom_Å": 0.1, "the_last_copy's_wavenumbers_cm-1": "34 35 112", "structure_Å": "I 0.35 4.16 2.05; I 6.03 0.89 2.05; I 6.03 7.44 2.05"}}, {"copies": 4, "per_nm²": 3.6, "mean_of_all_copies_eV": {"rev-vdW-DF2": -1.38, "r²SCAN+rVV10": -1.6, "optB88-vdW": -1.34, "RPBE": -0.91}, "in_rev-vdW-DF2": {"copies_by_their_bonds": {"I to 1 Co and 1 Si": 4}, "bonds_to_the_slab_Å": {"I–Co": "2.68 to 2.69", "I–Si": "2.65 to 2.73"}, "to_the_nearest_other_copy_Å": "4.02 to 4.28", "mean_bader_charge_e": -0.27, "work_function_eV": 4.63, "largest_move_of_a_slab_atom_Å": 0.15, "the_last_copy's_wavenumbers_cm-1": "44 53 110", "structure_Å": "I -2.01 8.29 2.06; I 9.89 0.84 2.04; I 4.24 4.17 2.05; I 0.07 4.84 2.05"}}, {"copies": 5, "per_nm²": 4.5, "mean_of_all_copies_eV": {"rev-vdW-DF2": -1.35, "r²SCAN+rVV10": -1.58, "optB88-vdW": -1.31, "RPBE": -0.85}, "in_rev-vdW-DF2": {"copies_by_their_bonds": {"I to 1 Co and 1 Si": 5}, "bonds_to_the_slab_Å": {"I–Co": "2.69 to 2.70", "I–Si": "2.63 to 2.74"}, "to_the_nearest_other_copy_Å": "3.95 to 4.21", "mean_bader_charge_e": -0.27, "work_function_eV": 4.51, "largest_move_of_a_slab_atom_Å": 0.16, "the_last_copy's_wavenumbers_cm-1": "52 63 116", "structure_Å": "I 7.01 4.07 2.05; I 2.10 1.69 2.04; I -0.20 4.94 2.05; I 5.79 8.09 2.03; I 1.76 8.38 2.07"}}, {"copies": 6, "per_nm²": 5.4, "mean_of_all_copies_eV": {"rev-vdW-DF2": -1.29, "r²SCAN+rVV10": -1.52, "optB88-vdW": -1.24, "RPBE": -0.76}, "in_rev-vdW-DF2": {"copies_by_their_bonds": {"I to 1 Co and 1 Si": 6}, "bonds_to_the_slab_Å": {"I–Co": "2.68 to 2.71", "I–Si": "2.66 to 2.68"}, "to_the_nearest_other_copy_Å": "3.84 to 3.85", "mean_bader_charge_e": -0.27, "work_function_eV": 4.39, "largest_move_of_a_slab_atom_Å": 0.19, "the_last_copy's_wavenumbers_cm-1": "50 75 112", "structure_Å": "I 1.47 7.14 2.03; I -0.41 3.75 2.02; I 5.30 8.30 2.02; I 7.30 4.98 2.03; I 6.39 1.09 2.02; I 2.52 1.02 2.03"}}, {"copies": 7, "per_nm²": 6.3, "mean_of_all_copies_eV": {"r²SCAN+rVV10": -1.46, "optB88-vdW": -1.19, "RPBE": -0.68}, "in_rev-vdW-DF2": {"copies_by_their_bonds": {"I to 1 Co and 1 Si": 7}, "bonds_to_the_slab_Å": {"I–Co": "2.70 to 2.74", "I–Si": "2.61 to 2.73"}, "to_the_nearest_other_copy_Å": "3.80 to 3.93", "mean_bader_charge_e": -0.28, "work_function_eV": 4.33, "largest_move_of_a_slab_atom_Å": 0.21, "the_last_copy's_wavenumbers_cm-1": "55 73 112", "structure_Å": "I 5.94 8.27 2.01; I 2.24 1.84 2.03; I 6.73 4.40 2.02; I 6.04 0.59 2.02; I 9.67 1.87 2.07; I -1.63 7.08 2.04; I 2.36 6.99 2.04"}}, {"copies": 8, "per_nm²": 7.2, "mean_of_all_copies_eV": {"rev-vdW-DF2": -1.18, "r²SCAN+rVV10": -1.41, "optB88-vdW": -1.13, "RPBE": -0.58}, "in_rev-vdW-DF2": {"copies_by_their_bonds": {"I to 1 Co and 1 Si": 8}, "bonds_to_the_slab_Å": {"I–Co": "2.70 to 2.71", "I–Si": "2.59 to 2.62"}, "to_the_nearest_other_copy_Å": "3.71 to 3.81", "mean_bader_charge_e": -0.29, "work_function_eV": 4.23, "largest_move_of_a_slab_atom_Å": 0.2, "the_last_copy's_wavenumbers_cm-1": "72 88 111", "structure_Å": "I 6.31 7.31 2.02; I 2.43 7.29 2.00; I 8.21 4.11 1.98; I 6.22 0.66 1.98; I 4.39 4.01 1.98; I 10.04 0.76 2.00; I 2.50 0.70 2.02; I 0.57 4.08 2.00"}}, {"copies": 9, "per_nm²": 8.1, "mean_of_all_copies_eV": {"rev-vdW-DF2": -1.13, "r²SCAN+rVV10": -1.35, "optB88-vdW": -1.09, "RPBE": -0.52}, "in_rev-vdW-DF2": {"copies_by_their_bonds": {"I to 1 Co and 1 Si": 8, "I to 1 Si": 1}, "bonds_to_the_slab_Å": {"I–Co": "2.67 to 2.71", "I–Si": "2.55 to 2.67"}, "to_the_nearest_other_copy_Å": "3.61 to 3.78", "mean_bader_charge_e": -0.3, "work_function_eV": 4.4, "largest_move_of_a_slab_atom_Å": 0.21, "the_last_copy_is_bonded": "I to 1 Co and 1 Si", "the_last_copy's_wavenumbers_cm-1": "86 90 130"}}], "denser_layers": "With 10 copies PET-MAD's relaxations left no such layer: two copies came within bonding distance (21 starts); a copy rose out of contact with the slab (11 starts). DFT didn't try that count. So the last row is where the search ended, and a real layer may saturate before or after it.", "whether_the_methods_agree_on_further_copies": {"margin_eV": 0.05, "on_each_member's_sign": {"agree": 8, "disagree": 1}, "on_each_pair's_order": {"agree": 28, "disagree": 1, "too_close_to_tell": 7}}, "run_times": ["a search for a fragment's layers with the learned potential PET-MAD (119 atoms): 2,226 s on 16 vCPUs (AMD EPYC).", "anneals by molecular dynamics, and relaxations with a learned potential, and not DFT, 9 runs (109 to 117 atoms): 97 to 143 s each on one shared H100.", "relaxations with a learned potential, and not DFT, 9 runs (109 to 117 atoms): 1 to 2 s each on one shared H100.", "rev-vdW-DF2 relaxation of a slab in our DFT code, 34 runs (108 to 117 atoms): 32 to 339 s each on 16 vCPUs (AMD EPYC, Intel Xeon).", "rev-vdW-DF2 single point on a slab in our DFT code, with a search for lower electronic states, 11 runs (108 to 117 atoms): 19 to 503 s each on 16 vCPUs (AMD EPYC).", "r²SCAN+rVV10 single point on a slab in our DFT code, with a search for lower electronic states, 10 runs (108 to 117 atoms): 115 to 260 s each on 16 vCPUs (AMD EPYC).", "optB88-vdW single point on a slab in our DFT code, with a search for lower electronic states, 10 runs (108 to 117 atoms): 45 to 86 s each on 16 vCPUs (AMD EPYC).", "RPBE single point on a slab in our DFT code, with a search for lower electronic states, 10 runs (108 to 117 atoms): 34 to 76 s each on 16 vCPUs (AMD EPYC, Intel Xeon).", "rev-vdW-DF2 force constants of an adsorbate by finite differences in our DFT code, 9 runs (109 to 117 atoms): 111 to 184 s each on 16 vCPUs (AMD EPYC)."]}